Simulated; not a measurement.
{"formula": "Y2Ti2O7", "space_group": "C2/m", "property": "Seebeck coefficient against doping and temperature", "of": {"carriers": "holes"}, "method": {"name": "Boltzmann equation at a constant relaxation time, on HSE06's bands with spin–orbit coupling, as our own script fitted them to its levels and r²SCAN's", "program": "The DFT code and BoltzTraP2 26.3.1", "known_error": "In our only tests with gaps over 1 eV in r²SCAN, on three oxides and TiCoSb, whose gaps reach 2.2 eV, it fell short of all 14 measured coefficients, typically by a third."}, "notes": ["BoltzTraP2 interpolated the bands from 197 k-points that symmetry leaves distinct, and misses further points near the edges by about 2 meV.", "Each mass is that of one parabolic band with as many holes and the same conductivity or Seebeck coefficient.", "The values without an axis are for grains of all orientations side by side. In so low a symmetry the axes are the conductivity's principal ones, which are found anew at each doping and temperature.", "While one sign of carrier conducts, the coefficient depends on how the relaxation time changes with energy, and not on its length. The second set of values has scattering in proportion to the density of states, which in doped crystals missed measurements by more, nearly always falling short, and sometimes had the wrong sign.", "Doping only moves the Fermi level in the static crystal's bands, which is crude at 10²¹ per cm³. Phonon drag and polarons are left out, and whether the crystal can be so doped or so heated isn't calculated.", "The remaining notes are on the crystal's structure and ground state.", "In a wide-gap oxide of Ti, V, Nb, Ta, Mo or W, the gap in r²SCAN is typically 0 to 15% below the measured edge of absorption, by our tests."], "caution": "Some of these results are doubtful; see the notes after them.", "structure": {"cell": {"a": 6.768, "b": 9.361, "c": 5.218, "beta": 101.17}, "sites": [["Y", "4g", 0, 0.3098, 0], ["Ti", "4i", 0.2449, 0, 0.4027], ["O", "2c", 0, 0, 0.5], ["O", "4i", 0.4219, 0, 0.7226], ["O", "8j", 0.2337, 0.1626, 0.2082]], "relaxed_in": "r²SCAN", "starting_structure": "a calculated one from the Alexandria database"}, "values": {"net_doping_per_cm3": [1e+18, 1e+19, 1e+20, 1e+21], "seebeck_coefficient_microvolt_per_K": {"300 K": [622, 424, 238, 120], "600 K": [760, 562, 367, 191], "900 K": [825, 626, 429, 238]}, "seebeck_coefficient_with_scattering_by_density_of_states_microvolt_per_K": {"300 K": [546, 349, 160, 9], "600 K": [656, 457, 262, 85], "900 K": [729, 531, 334, 147]}, "seebeck_coefficient_by_axis_microvolt_per_K": {"best conducting": {"300 K": [615, 418, 231, 115], "600 K": [748, 550, 356, 182], "900 K": [813, 615, 418, 229]}, "second": {"300 K": [608, 410, 275, 143], "600 K": [798, 600, 403, 216], "900 K": [849, 651, 452, 256]}, "third": {"300 K": [659, 462, 222, 106], "600 K": [746, 548, 353, 182], "900 K": [821, 623, 426, 239]}}, "conductivity_over_relaxation_time_1e18_per_ohm_m_s": {"300 K": [0.013, 0.13, 1.3, 9.9], "600 K": [0.0086, 0.086, 0.84, 7.2], "900 K": [0.0061, 0.06, 0.6, 5.5]}, "conductivity_over_relaxation_time_by_axis_1e18_per_ohm_m_s": {"best conducting": {"300 K": [0.025, 0.25, 2.4, 18], "600 K": [0.015, 0.15, 1.5, 13], "900 K": [0.01, 0.1, 1.0, 9.1]}, "second": {"300 K": [0.0071, 0.071, 0.7, 7.3], "600 K": [0.0063, 0.063, 0.63, 5.9], "900 K": [0.0052, 0.052, 0.51, 4.8]}, "third": {"300 K": [0.0069, 0.069, 0.67, 4.6], "600 K": [0.0041, 0.041, 0.4, 3.3], "900 K": [0.0028, 0.028, 0.28, 2.5]}}, "fermi_level_below_the_valence_band_top_eV": {"300 K": [-0.12, -0.06, 0.01, 0.1], "600 K": [-0.32, -0.2, -0.08, 0.05], "900 K": [-0.56, -0.38, -0.2, -0.01]}, "conductivity_mass_in_electron_masses": {"300 K": [2.2, 2.2, 2.3, 2.8], "600 K": [3.3, 3.3, 3.3, 3.9], "900 K": [4.7, 4.7, 4.7, 5.1]}, "seebeck_mass_in_electron_masses": {"300 K": [2.7, 2.7, 2.9, 4.5], "600 K": [3.9, 4.0, 4.0, 4.4], "900 K": [4.3, 4.3, 4.3, 4.4]}, "highest_power_factor_over_relaxation_time_1e10_W_per_m_K2_s": {"300 K": 14, "600 K": 26, "900 K": 31}, "doping_at_that_power_factor_per_cm3": {"300 K": 1e+21, "600 K": 1e+21, "900 K": 1e+21}, "seebeck_coefficient_at_that_power_factor_microvolt_per_K": {"300 K": 120, "600 K": 191, "900 K": 238}, "gap_of_these_bands_eV": 5.66}, "ground_state": {"method": "r²SCAN", "program": "dft", "energy_above_hull_meV_per_atom": 43, "magnetic_order": "none"}, "notes_on_the_results": {"notes": ["The bands are r²SCAN's, corrected by a fit to HSE06's own levels at 56 k-points. Near the edges the fit misses a point that is left out of it by about 3 meV, on average.", "The bands have a gap of 5.66 eV, against a gap of 4.39 eV in r²SCAN with spin–orbit coupling.", "Within 0.3 eV of their top, the valence bands have maxima at the zone-boundary point k = (0, 1, 0) (one valley), at the zone-boundary point k = (0, 1, 0.5) (one valley, 0.12 eV lower), at a point near k = (0.13, 0.01, 0.31) (2 valleys, 0.12 eV lower), at the zone-boundary point k = (0.5, 0.5, −0.5) (2 valleys, 0.14 eV lower) and further off at other points. Here k is in the reciprocal axes of the conventional cell. Valleys with a barrier of under 15 meV between them count as one.", "The highest power factor is sought among the dopings of 10¹⁷ to 10²¹ per cm³ that give the coefficient the carriers' own sign, and leave the Fermi level within 0.5 eV of the gap. At 300, 600 and 900 K it is still rising at one of those limits.", "The remaining notes are on the crystal's structure and ground state.", "The crystal lies 43 meV per atom above another structure of this formula, one built by analogy with a form of Nd₂Ti₂O₇, in space group P2_1.", "Another structure of this formula, a measured one (COD 4030878) in space group Fd-3m, lies 34 meV per atom below the crystal."]}, "run_times": {"this_property": ["r²SCAN+SOC single point with band energies, 4 runs (11 atoms, 64 k-points): from 8 s (bands at 11 k-points) to 25 s (bands at 136 k-points) on 16 vCPUs (AMD EPYC), summing to 59 s.", "Gaussian-process model of a hybrid's correction to the bands, 3 runs: 1 to 2 s each on 4 vCPUs (Intel Xeon), summing to 5 s.", "HSE06+SOC single point with band energies, 2 runs (11 atoms, 24 k-points, light settings): 73 s (bands at 25 k-points) and 84 s (bands at 20 k-points) on 16 vCPUs (AMD EPYC).", "BoltzTraP2, band interpolation and Boltzmann transport (11 atoms, 13 bands, 197 irreducible k-points): 6 s on 4 vCPUs (Intel Xeon).", "BoltzTraP2, band interpolation and search for valleys (11 atoms, 13 bands, 197 irreducible k-points): 2 s on 4 vCPUs (Intel Xeon).", "Together these used 58 vCPU-minutes."]}}